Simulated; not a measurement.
{"formula": "Hf2Ni3CuGa2", "space_group": "P3m1", "property": "relaxed structure and formation energy", "method": {"name": "r²SCAN", "program": "dft", "known_error": "On alloys and other crystals with few anions or none in our tests, it missed measured formation enthalpies by 0.05 eV per atom and volumes by 1.5% on average. Its competing phases and elements may have used any of our builds. Put on one zero, their energies agreed within 0.13 meV per atom in nine of ten, but about one magnetic run in fifty ended in another state."}, "notes": ["A learned potential took the relaxation's first steps, and DFT finished it. No distortion of lower symmetry was looked for, except any that an order of spins or orbitals brings, so the crystal may be unstable against one.", "The values with spin–orbit coupling rest on a further run, with no atom moved. All the others leave it out.", "The hull is built from a list of measured and predicted phases of these elements, in the same method. Most of those were relaxed by a learned potential and then loosely by DFT, which in a few left the potential's cell as it was.", "In our tests the cohesive energies of 22 transition metals missed by 0.4 eV per atom on average, and a compound carries its elements' errors in proportion.", "The states at the Fermi level are averaged over about 0.1 eV.", "A label such as Hf1 counts that element's sites, in the structure's order.", "Our list of phases has no other structure of this formula, so none was compared."], "values": {"formation_energy_eV_per_atom": -0.547, "energy_above_hull_meV_per_atom": 10, "cohesive_energy_eV_per_atom": 5.08, "band_gap_eV": 0.0, "states_at_fermi_level_per_eV_per_atom": 0.29, "unenhanced_sommerfeld_coefficient_mJ_per_K2_per_mol_of_atoms": 0.69, "density_g_per_cm3": 10.67, "volume_Å3_per_atom": 14.32, "magnetic_order": "none", "formation_energy_with_spin_orbit_eV_per_atom": -0.549, "band_gap_with_spin_orbit_eV": 0.0, "states_at_fermi_level_with_spin_orbit_per_eV_per_atom": 0.29, "dimensions_of_bonding": 3, "is_polar": true, "nearest_neighbours_Å": {"Ni–Ga": 2.41, "Cu–Ga": 2.49, "Hf–Ni": 2.61}, "neighbours": {"Hf1": "5 Ni (1 at 2.61, 3 at 2.65 and 1 at 2.71 Å), 3 Cu at 2.72 Å and 6 Ga (3 at 3.05 and 3 at 3.22 Å)", "Hf2": "7 Ni (1 at 2.66, 3 at 2.67 and 3 at 2.73 Å), 1 Cu at 2.72 Å and 6 Ga (3 at 3.02 and 3 at 3.05 Å)", "Ni1": "3 Ga at 2.45 Å, 4 Hf (1 at 2.61 and 3 at 2.67 Å) and 4 Ni (1 at 2.65 and 3 at 2.73 Å)", "Ni2": "3 Ga at 2.41 Å, 1 Ni at 2.65 Å, 3 Cu at 2.71 Å and 4 Hf (1 at 2.71 and 3 at 2.73 Å)", "Ni3": "3 Ga at 2.46 Å, 1 Cu at 2.59 Å, 4 Hf (3 at 2.65 and 1 at 2.66 Å) and 3 Ni at 2.73 Å", "Cu": "3 Ga at 2.49 Å, 4 Ni (1 at 2.59 and 3 at 2.71 Å) and 4 Hf at 2.72 Å", "Ga1": "6 Ni (3 at 2.45 and 3 at 2.46 Å) and 6 Hf at 3.05 Å", "Ga2": "3 Ni at 2.41 Å, 3 Cu at 2.49 Å and 6 Hf (3 at 3.02 and 3 at 3.22 Å)"}, "shortest_distances_of_other_pairs_Å": {"Ga–Ga": 3.84}, "lowest_mixture_of_other_formulas": [{"formula": "Ni2HfGa", "space_group": "P6_3/mmc", "share_of_atoms": 0.5, "formation_energy_eV_per_atom": -0.61, "structure_is_from": "Alexandria"}, {"formula": "HfNiGa", "space_group": "P-62m", "share_of_atoms": 0.375, "formation_energy_eV_per_atom": -0.672, "structure_is_from": "the Materials Project"}, {"formula": "Cu", "share_of_atoms": 0.125}], "energy_above_that_mixture_meV_per_atom": 10}, "structure": {"cell": {"a": 4.073, "c": 7.971}, "sites": [["Hf", "1a", 0, 0, 0], ["Hf", "1b", "1/3", "2/3", 0.4871], ["Ni", "1a", 0, 0, 0.3274], ["Ni", "1a", 0, 0, 0.6601], ["Ni", "1b", "1/3", "2/3", 0.1528], ["Cu", "1b", "1/3", "2/3", 0.8283], ["Ga", "1c", "2/3", "1/3", 0.2432], ["Ga", "1c", "2/3", "1/3", 0.7249]], "relaxed_in": "r²SCAN", "before_relaxation": {"source": "a calculated one from the Open Quantum Materials Database", "space_group": "P3m1", "cell": {"a": 4.109, "c": 8.005}, "sites": [["Hf", "1a", 0, 0, 0], ["Hf", "1b", "1/3", "2/3", 0.4875], ["Ni", "1a", 0, 0, 0.3284], ["Ni", "1a", 0, 0, 0.6597], ["Ni", "1b", "1/3", "2/3", 0.1528], ["Cu", "1b", "1/3", "2/3", 0.8297], ["Ga", "1c", "2/3", "1/3", 0.2422], ["Ga", "1c", "2/3", "1/3", 0.7286]]}}, "notes_on_the_results": {"notes": ["The formation energy is relative to hcp Hf, ferromagnetic fcc Ni, fcc Cu and α-Ga.", "The Ni₂HfGa in the mixture lies 56 meV per atom below a measured form, which is in space group Fm-3m (COD 1523077).", "No lower state came from starting with parallel spins."]}, "run_times": {"relaxation_and_ground_state": ["The learned potential PET-OMat, first guess at the structure, which DFT may not use (8 atoms): 11 s on 4 vCPUs (AMD EPYC).", "r²SCAN single point, 5 runs (8 atoms): from 13 s (375 k-points, light settings) to 35 s (972 k-points) on 4 vCPUs (Intel Xeon), summing to 1.8 min.", "r²SCAN relaxation (8 atoms, 405 k-points, 6 steps): 13 s on 16 vCPUs (Intel Xeon).", "r²SCAN single point with band energies (8 atoms, 450 k-points, bands at 257 k-points): 11 s on 16 vCPUs (AMD EPYC).", "r²SCAN single point with density of states (8 atoms, 196 k-points, 1,568-point k-mesh for the density of states): 26 s on 4 vCPUs (Intel Xeon).", "r²SCAN+SOC single point with density of states (8 atoms, 196 k-points, 1,568-point k-mesh for the density of states): 37 s on 16 vCPUs (AMD EPYC).", "Together these used 26 vCPU-minutes."]}}